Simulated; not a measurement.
{"formula": "Lu2ZnO4", "space_group": "C2/m", "property": "Seebeck coefficient against doping and temperature", "of": {"carriers": "holes"}, "method": {"name": "Boltzmann equation at a constant relaxation time, on HSE06's bands with spin–orbit coupling", "program": "The DFT code and BoltzTraP2 26.3.1", "known_error": "In our only tests with gaps over 1 eV in r²SCAN, on three oxides and TiCoSb, whose gaps reach 2.2 eV, it fell short of all 14 measured coefficients, typically by a third. Our tests had bands that were fitted to HSE06's levels at fewer k-points. Our checks add no k-points between the lines that a note describes, so a value can occasionally be off by several times what they show, above all where many bands cross near an edge, as in a supercell."}, "notes": ["Each mass is that of one parabolic band with as many holes and the same conductivity or Seebeck coefficient.", "The values without an axis are for grains of all orientations side by side. In so low a symmetry the axes are the conductivity's principal ones, which are found anew at each doping and temperature.", "While one sign of carrier conducts, the coefficient depends on how the relaxation time changes with energy, and not on its length. The second set of values has scattering in proportion to the density of states, which in doped crystals missed measurements by more, nearly always falling short, and sometimes had the wrong sign.", "Doping only moves the Fermi level in the static crystal's bands, which is crude at 10²¹ per cm³. Phonon drag and polarons are left out, and whether the crystal can be so doped or so heated isn't calculated.", "The remaining notes are on the crystal's structure and ground state.", "The gap in r²SCAN is typically 20 to 30% too narrow, by our tests."], "caution": "Some of these results are doubtful; see the notes after them.", "structure": {"cell": {"a": 13.191, "b": 3.449, "c": 9.628, "beta": 121.97}, "sites": [["Lu", "4i", 0.1124, 0, 0.4523], ["Lu", "4i", 0.3426, 0, 0.1866], ["Zn", "4i", 0.3508, 0, 0.7909], ["O", "4i", 0.0823, 0, 0.654], ["O", "4i", 0.2536, 0, 0.3692], ["O", "4i", 0.3001, 0, 0.9357], ["O", "4i", 0.4573, 0, 0.721]], "relaxed_in": "r²SCAN", "starting_structure": "a guess, made by putting other elements into a structure that a learned potential had relaxed, and scaling its cell"}, "values": {"net_doping_per_cm3": [1e+18, 1e+19, 1e+20, 1e+21], "seebeck_coefficient_microvolt_per_K": {"300 K": [573, 376, 193, 72], "600 K": [691, 493, 300, 138], "900 K": [765, 567, 371, 191]}, "seebeck_coefficient_with_scattering_by_density_of_states_microvolt_per_K": {"300 K": [502, 306, 123, 5], "600 K": [604, 406, 213, 50], "900 K": [672, 474, 278, 98]}, "seebeck_coefficient_by_axis_microvolt_per_K": {"best conducting": {"300 K": [564, 367, 183, 47], "600 K": [664, 466, 271, 103], "900 K": [730, 531, 335, 158]}, "second": {"300 K": [579, 382, 199, 115], "600 K": [712, 514, 322, 170], "900 K": [801, 603, 408, 231]}, "third": {"300 K": [599, 402, 222, 82], "600 K": [736, 538, 345, 168], "900 K": [792, 593, 396, 200]}}, "conductivity_over_relaxation_time_1e18_per_ohm_m_s": {"300 K": [0.017, 0.17, 1.5, 10], "600 K": [0.011, 0.11, 1.1, 8.5], "900 K": [0.0082, 0.082, 0.8, 6.8]}, "conductivity_over_relaxation_time_by_axis_1e18_per_ohm_m_s": {"best conducting": {"300 K": [0.032, 0.31, 2.9, 16], "600 K": [0.019, 0.19, 1.8, 12], "900 K": [0.012, 0.12, 1.1, 8.6]}, "second": {"300 K": [0.011, 0.11, 1.0, 7.7], "600 K": [0.0081, 0.08, 0.78, 7.1], "900 K": [0.0066, 0.066, 0.65, 6.0]}, "third": {"300 K": [0.0079, 0.079, 0.78, 7.2], "600 K": [0.0075, 0.075, 0.74, 6.6], "900 K": [0.0063, 0.063, 0.63, 5.8]}}, "fermi_level_below_the_valence_band_top_eV": {"300 K": [-0.11, -0.05, 0.02, 0.14], "600 K": [-0.29, -0.17, -0.04, 0.11], "900 K": [-0.5, -0.32, -0.14, 0.06]}, "conductivity_mass_in_electron_masses": {"300 K": [1.7, 1.7, 1.8, 2.7], "600 K": [2.5, 2.5, 2.6, 3.3], "900 K": [3.4, 3.5, 3.5, 4.2]}, "seebeck_mass_in_electron_masses": {"300 K": [1.9, 1.9, 1.9, 2.5], "600 K": [2.3, 2.3, 2.4, 2.7], "900 K": [2.7, 2.7, 2.8, 3.0]}, "highest_power_factor_over_relaxation_time_1e10_W_per_m_K2_s": {"300 K": 6.3, "600 K": 16, "900 K": 25}, "doping_at_that_power_factor_per_cm3": {"300 K": 2e+20, "600 K": 9e+20, "900 K": 1e+21}, "seebeck_coefficient_at_that_power_factor_microvolt_per_K": {"300 K": 136, "600 K": 145, "900 K": 191}, "gap_of_these_bands_eV": 4.39}, "ground_state": {"method": "r²SCAN", "program": "dft", "energy_above_hull_meV_per_atom": 79, "magnetic_order": "none"}, "notes_on_the_results": {"notes": ["HSE06's levels were calculated at every k-point. A rough fit to them, from r²SCAN's bands, served only to choose the first of those k-points.", "The bands have a gap of 4.39 eV, against a gap of 3.18 eV in r²SCAN with spin–orbit coupling.", "Within 0.3 eV of their top, the valence bands have maxima at Γ (one valley) and at Γ (one valley, 0.26 eV lower).", "The sums count the calculated bands' states within 1.2 eV of the band edges, with BoltzTraP2's limit on the Fermi function's argument (fd._FD_XMAX) set to 60. For the second set, our script finds the mean squared velocity at each energy in bins of 0.005 meV, on up to eight randomly shifted k-meshes.", "BoltzTraP2 interpolated the bands from 929 k-points that symmetry leaves distinct, and misses further points near the edges by about 1 meV. The crystal's lattice planes lie up to 8.2 Å apart, so each k-point near a band edge was put on a line of 16 across the zone, at right angles to those planes. As a check, the sums were repeated with lines of half as many, and with a Fourier series that is smoother from one line to the next, each time with other random shifts. That changes the given tables of Seebeck coefficients and conductivities by 1% or less, with a coefficient's size taken as at least 86 μV/K and at most 500.", "The highest power factor is sought among the dopings of 10¹⁷ to 10²¹ per cm³ that give the coefficient the carriers' own sign, and leave the Fermi level within 0.5 eV of the gap. At 900 K it is still rising at one of those limits.", "The remaining notes are on the crystal's structure and ground state.", "The crystal's relaxation moved far from the starting structure."]}, "run_times": {"this_property": ["r²SCAN+SOC single point with band energies, 3 runs (14 atoms, 54 k-points): from 14 s (bands at 12 k-points) to 31 s (bands at 67 k-points) on 16 vCPUs (AMD EPYC), summing to 75 s.", "r²SCAN+SOC single point with band energies, 3 runs (14 atoms, 54 k-points): from 17 s (bands at 12 k-points) to 22 s (bands at 40 k-points) on 16 vCPUs (AMD EPYC), summing to 59 s.", "Gaussian-process model of a hybrid's correction to the bands, 5 runs: 1 to 3 s each on 4 vCPUs (AMD EPYC), summing to 11 s.", "HSE06+SOC single point with band energies, 5 runs (14 atoms, 24 k-points, light settings): from 2.0 min to 2.4 min (both of those: bands at 12 k-points) on 16 vCPUs (AMD EPYC), summing to 11 min.", "HSE06+SOC single point with band energies, 14 runs (14 atoms, 24 k-points, light settings): from 5.9 min (bands at 69 k-points) to 23 min (bands at 70 k-points) on 16 vCPUs (Intel Xeon), summing to 3.4 h.", "BoltzTraP2, band interpolation and Boltzmann transport, 3 runs (14 atoms, 10 bands): from 40 s (474 irreducible k-points) to 46 s (929 irreducible k-points) on 4 vCPUs (Intel Xeon), summing to 2.2 min.", "BoltzTraP2, band interpolation and search for valleys (14 atoms, 10 bands, 132 irreducible k-points): 5 s on 4 vCPUs (Intel Xeon).", "Together these used 57 vCPU-hours."]}}